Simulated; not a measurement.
{"formula": "LiYMo3O8", "space_group": "P3m1", "property": "band gap", "method": {"name": "HSE06, without phonons or spin–orbit coupling", "program": "our DFT code", "known_error": "In our one test on a magnet of a 4d or 5d metal HSE06's gap was about 2 eV wider than the measured one, and in 44 magnetic insulators of 3d metals it missed by 0.7 eV on average."}, "notes": ["Those differ slightly, which adds to the error of any difference between the runs, and can by itself fail a check.", "Whether the gap is direct is judged in the zone of the magnetic cell, which is twice as large as the crystal's primitive cell and folds its bands.", "An atomic sphere holds only a third to three quarters of a 4d or 5d ion's spin.", "The remaining notes are on the crystal's structure and ground state.", "In r²SCAN+U, our DFT code puts Mo₂O₃, of which our lists have no measured sample, 0.2 eV per Mo below a mixture of Mo and MoO₂, with the metal at its fitted energy. VASP, whose U acts on other orbitals, puts it 0.1 eV above. So the energy of a reaction in which trivalent Mo changes its valence is unsure by a few tenths of an eV per Mo, which can bear on the energy above the hull.", "The gap in r²SCAN+U may be too narrow, but a U on Mo or W can also open a gap in a crystal that is really a metal.", "r²SCAN+U can choose the wrong magnetic order, or give one to a crystal that really has none."], "caution": "Some of these results are doubtful; see the notes after them.", "values": {"band_gap_eV": 1.54, "gap_type": "indirect, but nearly direct", "least_direct_gap_eV": 1.56, "sizes_of_the_largest_moments_within_atomic_spheres_μB": {"Mo": 1.02}}, "structure": {"cell": {"a": 6.094, "c": 4.976}, "sites": [["Li", "1a", 0, 0, 0], ["Y", "1b", "1/3", "2/3", 0.0587], ["Mo", "3d", 0.829, 0.171, 0.563], ["O", "1a", 0, 0, 0.3525], ["O", "1c", "2/3", "1/3", 0.7939], ["O", "3d", 0.1529, 0.8471, 0.7958], ["O", "3d", 0.5035, 0.4965, 0.3552]], "relaxed_in": "r²SCAN+U (U = 2.7 eV on Mo)", "starting_structure": "a calculated one from the Materials Project"}, "ground_state": {"method": "r²SCAN+U", "program": "our DFT code", "energy_above_hull_meV_per_atom": 83, "band_gap_eV": 1.33, "magnetic_order": "antiferromagnetic", "kind_of_order_is_decided_in_this_method": false}, "notes_on_the_results": {"notes": ["HSE06 can hold up moments and open a false gap in a compound of a 4d or 5d metal that is really a metal, as many ruthenates and molybdates are.", "The remaining notes are on the crystal's structure and ground state.", "Started from a learned potential's guess instead, DFT relaxes the crystal into another form, with space group P3m1 and 11.54 Å³ per atom, which is 3 meV per atom lower.", "In its magnetic order, a distortion strains the crystal by up to 0.9% and shifts atoms by up to 0.06 Å, which is averaged out in the structure that is given.", "A U works against bonds between atoms of Mo or W, and favours moments in their place: in our tests with r²SCAN, it removed the pairs of MoO₂'s measured structure, and took the real La₂Mo₂O₇ from 9 to 67 meV per atom above the hull. Here such atoms have moments and lie near enough to bond, so those moments, the structure and any gap may be false, and the crystal may seem more stable than it is."]}, "run_times": {"this_property": ["Our DFT code, HSE06 single point with band energies (26 atoms, 24 k-points, bands at 4 k-points, spin-polarised): 2.0 min on 16 vCPUs (AMD EPYC).", "Our DFT code, PBEsol+U single point, 2 runs (26 atoms, 8 k-points, spin-polarised): 12 to 15 s each on 4 vCPUs (AMD EPYC).", "Our DFT code, PBEsol+U search for the lowest filling of the orbitals (26 atoms, 8 k-points, spin-polarised, light settings): 81 s on 4 vCPUs (AMD EPYC).", "Our DFT code, HSE06 single point with band energies (26 atoms, 24 k-points, bands at 4 k-points, spin-polarised): 11 min on 16 vCPUs (AMD EPYC).", "Together these used 3.5 vCPU-hours."]}}